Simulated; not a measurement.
{"formula": "Sc2NiAgC", "space_group": "P4/mmm", "property": "relaxed structure and formation energy", "method": {"name": "r²SCAN", "program": "dft", "known_error": "On magnetic metals in our tests, it missed measured formation enthalpies by 0.08 eV per atom and volumes by 2% on average. Its competing phases and elements may have used any of our builds. Put on one zero, their energies agreed within 0.13 meV per atom in nine of ten, but about one magnetic run in fifty ended in another state."}, "notes": ["A learned potential took the relaxation's first steps, and DFT finished it. No distortion of lower symmetry was looked for, except any that an order of spins or orbitals brings, so the crystal may be unstable against one.", "The hull is built from a list of measured and predicted phases of these elements, in the same method. Most of those were relaxed by a learned potential and then loosely by DFT, which in a few left the potential's cell as it was.", "In our tests the cohesive energies of 22 transition metals missed by 0.4 eV per atom on average, and a compound carries its elements' errors in proportion.", "The states at the Fermi level are averaged over about 0.1 eV.", "Our list of phases has no other structure of this formula, so none was compared."], "caution": "Some of these results are doubtful; see the notes after them.", "structure": {"cell": {"a": 4.582, "c": 3.68}, "sites": [["Sc", "2e", 0, 0.5, 0.5], ["Ni", "1a", 0, 0, 0], ["Ag", "1c", 0.5, 0.5, 0], ["C", "1b", 0, 0, 0.5]], "relaxed_in": "r²SCAN", "before_relaxation": {"source": "a calculated one from the Alexandria database", "space_group": "P4/mmm", "cell": {"a": 4.592, "c": 3.724}, "sites": [["Sc", "2e", 0, 0.5, 0.5], ["Ni", "1a", 0, 0, 0], ["Ag", "1c", 0.5, 0.5, 0], ["C", "1b", 0, 0, 0.5]]}}, "values": {"formation_energy_eV_per_atom": -0.416, "energy_above_hull_meV_per_atom": 62, "cohesive_energy_eV_per_atom": 5.05, "band_gap_eV": 0.0, "states_at_fermi_level_per_eV_per_atom": 0.54, "unenhanced_sommerfeld_coefficient_mJ_per_K2_per_mol_of_atoms": 1.27, "density_g_per_cm3": 5.77, "volume_Å3_per_atom": 15.45, "magnetic_order": "antiferromagnetic", "kind_of_order_is_decided_in_this_method": false, "net_moment_μB_per_formula_unit": 0.0, "dimensions_of_bonding": 3, "is_polar": false, "nearest_neighbours_Å": {"Ni–C": 1.84, "Sc–C": 2.29, "Sc–Ag": 2.94}, "neighbours": {"Sc": "2 C at 2.29 Å (180° apart), 4 Ni at 2.94 Å, 4 Ag at 2.94 Å and 6 Sc (4 at 3.24 and 2 at 3.68 Å)", "Ni": "2 C at 1.84 Å (180° apart), 8 Sc at 2.94 Å and 4 Ag at 3.24 Å", "Ag": "8 Sc at 2.94 Å and 4 Ni at 3.24 Å", "C": "2 Ni at 1.84 Å (180° apart) and 4 Sc at 2.29 Å [CNi₂Sc₄ octahedron]"}, "shortest_distances_of_other_pairs_Å": {"Ni–Ni": 3.68, "Ag–Ag": 3.68}, "lowest_mixture_of_other_formulas": [{"formula": "Sc4C3", "space_group": "I-43d", "share_of_atoms": 0.414, "formation_energy_eV_per_atom": -0.641, "structure_is_from": "the Materials Project"}, {"formula": "ScNi2", "space_group": "Fd-3m", "share_of_atoms": 0.286, "formation_energy_eV_per_atom": -0.488, "structure_is_from": "the Materials Project"}, {"formula": "ScAg4", "space_group": "I4/m", "share_of_atoms": 0.25, "formation_energy_eV_per_atom": -0.187, "structure_is_from": "the Materials Project"}, {"formula": "Sc4Ni2C5", "space_group": "Pmm2", "share_of_atoms": 0.05, "formation_energy_eV_per_atom": -0.539, "structure_is_by_analogy": true}], "energy_above_that_mixture_meV_per_atom": 62}, "notes_on_the_results": {"notes": ["The formation energy is relative to hcp Sc (ferromagnetic in r²SCAN, unlike the real metal; the moments lower that metal by about 40 meV per Sc atom), ferromagnetic fcc Ni, fcc Ag and graphite.", "The magnetic order is undecided, since the lowest states are too close to rank with confidence. Only some starts reach its moments, and DFT often gives such a metal moments that the real one lacks, so this one's may not be real."]}, "run_times": {"relaxation_and_ground_state": ["The learned potential PET-OMat, first guess at the structure, which DFT may not use (5 atoms): 8 s on 4 vCPUs (Intel Xeon).", "r²SCAN single point, 12 runs: from 4 s (5 atoms, 384 k-points, light settings) to 19 s (10 atoms, 192 k-points, spin-polarised, light settings) on 4 vCPUs (AMD EPYC), summing to 2.0 min.", "r²SCAN single point (10 atoms, 576 k-points, spin-polarised): 26 s on 16 vCPUs (AMD EPYC).", "r²SCAN relaxation (5 atoms, 448 k-points, 4 steps): 6 s on 4 vCPUs (AMD EPYC).", "r²SCAN relaxation (10 atoms, 576 k-points, spin-polarised, 4 steps): 29 s on 16 vCPUs (AMD EPYC).", "r²SCAN single point with band energies (10 atoms, 576 k-points, bands at 250 k-points, spin-polarised): 23 s on 16 vCPUs (AMD EPYC).", "Together these used 30 vCPU-minutes."]}}